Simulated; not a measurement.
{"series": "Core levels after adsorption of the chlorosilanes on hydroxylated anatase TiO₂(001), with 4.7 terminal OH per nm²", "what_changes": "the number of Cl", "about": "These values are gathered from the members' own records, and the series may have further members that aren't given here. A pair of members is compared in the methods that have both. The methods disagree on it if two put it in opposite orders, each by more than any stated margin, and it's otherwise too close to tell if one is within that margin. Signs are counted likewise. A percentage is null where the mean size is within the margin. Agreement between methods doesn't show that they're right.", "quantities": [{"quantity": "Si 2p3/2 binding energy from the clean face's vacuum level, in eV", "methods_and_checks": ["Plane-wave PAW DFT in VASP 6.6.1, as the difference of total energies with and without a core hole, corrected on a surface for the hole's periodic images. Each functional takes the same structure, which r²SCAN+rVV10 in our DFT code relaxed, mostly from a learned potential's proposal. Each element's binding energies are tied to one measured line, so the functionals' agreement on their size shows little, and it's their changes between members that test them. The runs have a frozen core, and on our test molecules r²SCAN's 2p shifts of Al, Si, P and S were on average 6 to 7% larger than all-electron PySCF's, by up to 0.6 eV, and some metals' were off by as large a share or more. A small shift whose initial- and final-state parts nearly cancel can be off by a larger one. A member with unlike atoms of an element gives the sort that its note names. Unless the quantity names an element, that atom can be of another element from one member to the next, as the one that binds comes first. Outside metals each face has its own zero, its vacuum level, so a change of binding energy between faces includes that of their potentials, and spectra wouldn't show it as it stands. Members can differ in their site and coverage, and their own records have the known errors."], "members": [{"member": "SiH2Cl2", "note": "2p3/2 of Si in SiH2Cl2, bonded to 2 H and 2 Cl, and to O of the surface; its own record has a doubt; its sort is unchecked against measurements", "r²SCAN": 107.64, "HSE06": 107.81, "PBEsol": 107.42}, {"member": "SiHCl3", "note": "2p3/2 of Si in SiHCl3, bonded to H and 3 Cl, and to O of the surface; its sort is unchecked against measurements", "r²SCAN": 108.09, "HSE06": 108.25, "PBEsol": 107.85}, {"member": "SiCl4", "note": "2p3/2 of Si in SiCl4, bonded to 4 Cl, and to O of the surface; its sort is unchecked against measurements", "r²SCAN": 108.79, "HSE06": 108.96, "PBEsol": 108.49}], "agreement": {"margin": 0.1, "all methods": {"on_each_member's_sign": {"agree": 3, "disagree": 0}, "on_each_pair's_order": {"agree": 3, "disagree": 0}}, "HSE06 against r²SCAN": {"on_each_member's_sign": {"agree": 3, "disagree": 0}, "on_each_pair's_order": {"agree": 3, "disagree": 0}, "mean_difference": 0.167, "mean_absolute_difference_as_percent_of_the_mean_size": 0.2, "mean_absolute_difference_in_changes_between_members_as_percent_of_their_mean_size": 0.9}, "PBEsol against r²SCAN": {"on_each_member's_sign": {"agree": 3, "disagree": 0}, "on_each_pair's_order": {"agree": 3, "disagree": 0}, "mean_difference": -0.253, "mean_absolute_difference_as_percent_of_the_mean_size": 0.2, "mean_absolute_difference_in_changes_between_members_as_percent_of_their_mean_size": 7.0}}}, {"quantity": "shift of the named atom's line from the free molecule's, in eV", "methods_and_checks": ["Plane-wave PAW DFT in VASP 6.6.1, as the difference of total energies with and without a core hole, corrected on a surface for the hole's periodic images. Each functional takes the same structure, which r²SCAN+rVV10 in our DFT code relaxed, mostly from a learned potential's proposal. Each element's binding energies are tied to one measured line, so the functionals' agreement on their size shows little, and it's their changes between members that test them. The runs have a frozen core, and on our test molecules r²SCAN's 2p shifts of Al, Si, P and S were on average 6 to 7% larger than all-electron PySCF's, by up to 0.6 eV, and some metals' were off by as large a share or more. A small shift whose initial- and final-state parts nearly cancel can be off by a larger one. A member with unlike atoms of an element gives the sort that its note names. Unless the quantity names an element, that atom can be of another element from one member to the next, as the one that binds comes first. Outside metals each face has its own zero, its vacuum level, so a change of binding energy between faces includes that of their potentials, and spectra wouldn't show it as it stands. Members can differ in their site and coverage, and their own records have the known errors."], "members": [{"member": "SiH2Cl2", "note": "2p3/2 of Si in SiH2Cl2, bonded to 2 H and 2 Cl, and to O of the surface; counted from free SiH2Cl2's Si bonded to 2 H and 2 Cl; its own record has a doubt; its sort is unchecked against measurements", "r²SCAN": -1.2, "HSE06": -1.08, "PBEsol": -1.31}, {"member": "SiHCl3", "note": "2p3/2 of Si in SiHCl3, bonded to H and 3 Cl, and to O of the surface; counted from free SiHCl3's Si bonded to H and 3 Cl; its sort is unchecked against measurements", "r²SCAN": -1.45, "HSE06": -1.35, "PBEsol": -1.53}, {"member": "SiCl4", "note": "2p3/2 of Si in SiCl4, bonded to 4 Cl, and to O of the surface; counted from free SiCl4's Si bonded to 4 Cl; its sort is unchecked against measurements", "r²SCAN": -1.41, "HSE06": -1.32, "PBEsol": -1.49}], "agreement": {"margin": 0.1, "all methods": {"on_each_member's_sign": {"agree": 3, "disagree": 0}, "on_each_pair's_order": {"agree": 2, "disagree": 0, "too_close_to_tell": 1}}, "HSE06 against r²SCAN": {"on_each_member's_sign": {"agree": 3, "disagree": 0}, "on_each_pair's_order": {"agree": 2, "disagree": 0, "too_close_to_tell": 1}, "mean_difference": 0.103, "mean_absolute_difference_as_percent_of_the_mean_size": 7.6, "mean_absolute_difference_in_changes_between_members_as_percent_of_their_mean_size": 12.0}, "PBEsol against r²SCAN": {"on_each_member's_sign": {"agree": 3, "disagree": 0}, "on_each_pair's_order": {"agree": 2, "disagree": 0, "too_close_to_tell": 1}, "mean_difference": -0.09, "mean_absolute_difference_as_percent_of_the_mean_size": 6.7, "mean_absolute_difference_in_changes_between_members_as_percent_of_their_mean_size": 12.0}}}, {"quantity": "Cl 2p3/2 binding energy from the clean face's vacuum level, in eV", "methods_and_checks": ["Plane-wave PAW DFT in VASP 6.6.1, as the difference of total energies with and without a core hole, corrected on a surface for the hole's periodic images. Each functional takes the same structure, which r²SCAN+rVV10 in our DFT code relaxed, mostly from a learned potential's proposal. Each element's binding energies are tied to one measured line, so the functionals' agreement on their size shows little, and it's their changes between members that test them. The runs have a frozen core, and on our test molecules r²SCAN's 2p shifts of Al, Si, P and S were on average 6 to 7% larger than all-electron PySCF's, by up to 0.6 eV, and some metals' were off by as large a share or more. A small shift whose initial- and final-state parts nearly cancel can be off by a larger one. A member with unlike atoms of an element gives the sort that its note names. Unless the quantity names an element, that atom can be of another element from one member to the next, as the one that binds comes first. Outside metals each face has its own zero, its vacuum level, so a change of binding energy between faces includes that of their potentials, and spectra wouldn't show it as it stands. Members can differ in their site and coverage, and their own records have the known errors."], "members": [{"member": "SiH2Cl2", "note": "2p3/2 of Cl in SiH2Cl2, bonded to Si, and to Ti of the surface; its own record has a doubt; its sort is unchecked against measurements", "r²SCAN": 204.16, "HSE06": 204.23, "PBEsol": 204.15}, {"member": "SiHCl3", "note": "2p3/2 of Cl in SiHCl3, bonded to Si, and to Ti of the surface; its sort is unchecked against measurements", "r²SCAN": 204.6, "HSE06": 204.67, "PBEsol": 204.57}, {"member": "SiCl4", "note": "2p3/2 of Cl in SiCl4, bonded to Si, and to Ti of the surface; its sort is unchecked against measurements", "r²SCAN": 204.7, "HSE06": 204.78, "PBEsol": 204.66}], "agreement": {"margin": 0.1, "all methods": {"on_each_member's_sign": {"agree": 3, "disagree": 0}, "on_each_pair's_order": {"agree": 2, "disagree": 0, "too_close_to_tell": 1}}, "HSE06 against r²SCAN": {"on_each_member's_sign": {"agree": 3, "disagree": 0}, "on_each_pair's_order": {"agree": 2, "disagree": 0, "too_close_to_tell": 1}, "mean_difference": 0.0733, "mean_absolute_difference_as_percent_of_the_mean_size": 0.0, "mean_absolute_difference_in_changes_between_members_as_percent_of_their_mean_size": 1.9}, "PBEsol against r²SCAN": {"on_each_member's_sign": {"agree": 3, "disagree": 0}, "on_each_pair's_order": {"agree": 2, "disagree": 0, "too_close_to_tell": 1}, "mean_difference": -0.0267, "mean_absolute_difference_as_percent_of_the_mean_size": 0.0, "mean_absolute_difference_in_changes_between_members_as_percent_of_their_mean_size": 5.6}}}, {"quantity": "shift from the substrate's own line, of a surface atom that the species has changed, in eV", "methods_and_checks": ["Plane-wave PAW DFT in VASP 6.6.1, as the difference of total energies with and without a core hole, corrected on a surface for the hole's periodic images. Each functional takes the same structure, which r²SCAN+rVV10 in our DFT code relaxed, mostly from a learned potential's proposal. Each element's binding energies are tied to one measured line, so the functionals' agreement on their size shows little, and it's their changes between members that test them. The runs have a frozen core, and on our test molecules r²SCAN's 2p shifts of Al, Si, P and S were on average 6 to 7% larger than all-electron PySCF's, by up to 0.6 eV, and some metals' were off by as large a share or more. A small shift whose initial- and final-state parts nearly cancel can be off by a larger one. A member with unlike atoms of an element gives the sort that its note names. Unless the quantity names an element, that atom can be of another element from one member to the next, as the one that binds comes first. Outside metals each face has its own zero, its vacuum level, so a change of binding energy between faces includes that of their potentials, and spectra wouldn't show it as it stands. Members can differ in their site and coverage, and their own records have the known errors."], "members": [{"member": "SiH2Cl2", "note": "2p3/2 of surface Ti bonded to 5 O, and to Cl of the species; its own record has a doubt; its sort is unchecked against measurements", "r²SCAN": -0.07, "HSE06": -0.13, "PBEsol": -0.07}, {"member": "SiHCl3", "note": "2p3/2 of surface Ti bonded to 5 O, and to Cl of the species; its sort is unchecked against measurements", "r²SCAN": -0.04, "HSE06": -0.09, "PBEsol": -0.03}, {"member": "SiCl4", "note": "2p3/2 of surface Ti bonded to 5 O, and to Cl of the species; its sort is unchecked against measurements", "r²SCAN": -0.06, "HSE06": -0.1, "PBEsol": -0.06}], "agreement": {"margin": 0.1, "all methods": {"on_each_member's_sign": {"agree": 0, "disagree": 0, "too_close_to_tell": 3}, "on_each_pair's_order": {"agree": 0, "disagree": 0, "too_close_to_tell": 3}}, "HSE06 against r²SCAN": {"on_each_member's_sign": {"agree": 0, "disagree": 0, "too_close_to_tell": 3}, "on_each_pair's_order": {"agree": 0, "disagree": 0, "too_close_to_tell": 3}, "mean_difference": -0.05, "mean_absolute_difference_as_percent_of_the_mean_size": null, "mean_absolute_difference_in_changes_between_members_as_percent_of_their_mean_size": null}, "PBEsol against r²SCAN": {"on_each_member's_sign": {"agree": 0, "disagree": 0, "too_close_to_tell": 3}, "on_each_pair's_order": {"agree": 0, "disagree": 0, "too_close_to_tell": 3}, "mean_difference": 0.00333, "mean_absolute_difference_as_percent_of_the_mean_size": null, "mean_absolute_difference_in_changes_between_members_as_percent_of_their_mean_size": null}}}]}